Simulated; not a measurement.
{"formula": "La3Mn2Sb3O14", "space_group": "R-3m", "property": "refractive index and optical absorption", "method": {"name": "r²SCAN+U by independent particles, moved to HSE06's gap, without excitons, local fields, phonons or spin–orbit coupling", "program": "dft", "known_error": "We have no test on magnets, and in our tests on 54 other crystals with direct gaps over 1.2 eV, it missed the refractive index measured below the gap by 3% on average."}, "notes": ["In a magnet one shift for all transitions is crude, and those within an ion's own shell, which colour many such crystals, are missing. If p, d or f levels of Sb form a band edge, spin–orbit coupling mixes them, which can brighten a weak or forbidden transition, though not one that parity forbids, and can shrink the spread between polarisations. r²SCAN+U misplaces the f levels of La, so the transitions from or to them are unreliable.", "The onsets share the error of HSE06's gap. In our tests on eight chalcogenides of divalent manganese, HSE06 missed the measured gap by 0.3 eV on average, and was about 1 eV too narrow in the one oxide.", "The remaining notes are on the crystal's structure and ground state.", "In our tests on oxides of divalent Mn or Ni, the gap in r²SCAN with a U was mostly too narrow, by up to 1.8 eV.", "r²SCAN+U can choose the wrong magnetic order, or give one to a crystal that really has none."], "caution": "The crystal's structure or ground state is in some doubt; see the notes after the results.", "values": {"refractive_index_at_long_wavelengths": 1.98, "electronic_permittivity": 3.92, "refractive_index_at_589_nm": 2.02, "refractive_index_at_589_nm_by_polarisation": {"across c": 2.02, "along c": 2.03}, "birefringence_at_long_wavelengths": 0.012, "birefringence_at_589_nm": 0.015, "abbe_number": null, "onset_of_direct_absorption_at_1_per_μm_eV": 3.35, "onset_above_band_gap_eV": 0.9, "onset_of_direct_absorption_at_10_per_μm_eV": 5.08, "direct_absorption_at_589_nm_per_μm": 0, "efficiency_of_an_ideal_solar_cell_0.5_μm_thick_by_direct_absorption_percent": 3.4}, "structure": {"cell": {"a": 7.566, "c": 17.813}, "sites": [["La", "9d", 0.5, 0, 0.5], ["Mn", "3a", 0, 0, 0], ["Mn", "3b", 0, 0, 0.5], ["Sb", "9e", 0.5, 0, 0], ["O", "6c", 0, 0, 0.1131], ["O", "18h", 0.1312, 0.8688, 0.6852], ["O", "18h", 0.1472, 0.8528, 0.4415]], "relaxed_in": "r²SCAN+U (U = 1.7 eV on Mn)", "starting_structure": "a calculated one from the Materials Project"}, "ground_state": {"method": "r²SCAN+U", "program": "dft", "energy_above_hull_meV_per_atom": 0, "magnetic_order": "ferrimagnetic", "kind_of_order_is_decided_in_this_method": false}, "notes_on_the_results": {"notes": ["Every transition is moved up by 0.86 eV, which makes the least direct gap 2.45 eV, as in HSE06. That is also its band gap.", "The transition across r²SCAN+U's least direct gap, at Γ, is forbidden or nearly so: its Kane energy 2|p|²/m is under 0.01 eV. The first transition at that point whose mean Kane energy is 1 eV or more lies 2.27 eV higher.", "Direct absorption that is under 1 per μm, but can still matter in a thick piece, begins at the least direct gap of 2.45 eV.", "Some polarisation reaches 1 per μm at 3.23 eV, and at 3.40 eV all of them do, a spread of 0.17 eV. By axis, it is first reached at 3.40 eV across c and 3.23 eV along c.", "Up to 9 eV, the mean ε₂, smoothed, has a peak of 0.29 at 3.8 eV.", "The mean index rises by 0.0376 from 656 to 486 nm, for an Abbe number of 27.2, which doesn't count, since the crystal absorbs at or near those wavelengths.", "Sunlight (AM1.5G) offers 6.8 mA/cm² above the band gap of 2.45 eV, of which a film 500 nm thick on a mirror, with no reflection at its front, absorbs 1.7. With only the radiative loss of a perfect absorber with that gap, a film's efficiency would be 3.4%.", "The remaining notes are on the crystal's structure and ground state.", "The magnetic order is undecided, since the lowest states are too close to rank with confidence."]}, "run_times": {"this_property": ["HSE06 single point (22 atoms, 3×3×3 k-mesh, spin-polarised): 23 s on 16 vCPUs (AMD EPYC).", "r²SCAN+U single point with independent-particle optics, 2 runs (22 atoms, 6×6×6 k-mesh, spin-polarised): 34 s (1 k-point for the optics, 78 empty bands) and 12 min (111 empty bands) on 16 vCPUs (AMD EPYC).", "Together these used 3.3 vCPU-hours."]}}